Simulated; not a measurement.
{"formula": "Ni3Pd13", "space_group": "Amm2", "property": "orbital make-up of the electronic states", "method": {"name": "r²SCAN, with Löwdin's projections of the states", "program": "our DFT code", "known_error": "In our tests on 61 crystals, our DFT code and VASP agreed within 0.05 eV on a centre and 1 point on a share nine times in ten, but another choice of orbitals often changes a share by 10 to 60% of itself, and typically moves a centre by 0.1 eV, or by 0.3 for an early metal's d and 0.7 for a metal's p."}, "notes": ["Our DFT code projects the states on free atoms' orbitals, made orthogonal by Löwdin's method, and our own script averages over energy, so counts and shares are approximate.", "A shell's centre is the mean energy of the middle 80% of its filled states, over all its element's atoms, and its marks are the means around their 10% and 90% points. Its count includes its share of the bonds, so a formally empty shell has one too.", "Energies are from the Fermi level, and states are counted down to −12 eV. A shell may have gaps between its marks, so its centre is a mean and needn't be a level. Weight in a distant band can pull a mark far out, and the centre too.", "Densities of states are of both spins, and are converged to about 5%, except beside narrow peaks and in dips. Those at the Fermi level are averaged over about 0.1 eV, so beside a steep edge they take in its tail.", "The rest of the states lies in shells that aren't named, such as most elements' outer s, or in no orbital, as between the atoms. Most metals' empty p shells aren't projected on, so their neighbours' counts and shares take in part of that weight.", "The remaining notes are on the crystal's structure and ground state.", "r²SCAN can give a metal moments that are too large, or that the real one lacks, and can choose the wrong order."], "caution": "The crystal's structure or ground state is in some doubt; see the notes after the results.", "values": {"filled_shells": {"Ni 3d": {"electrons_per_atom": 8.6, "centre_eV": -2.37, "lower_mark_eV": -4.3, "upper_mark_eV": -0.8}, "Pd 4d": {"electrons_per_atom": 9.3, "centre_eV": -2.69, "lower_mark_eV": -4.8, "upper_mark_eV": -0.6}}, "states_at_the_fermi_level_per_eV_per_atom": 0.86, "mean_states_per_eV_per_atom_in_ranges_from_the_fermi_level": {"−1.5 to 0 eV": 1.71, "−0.3 to 0 eV": 1.19, "0 to 0.3 eV": 0.79, "0 to 1.5 eV": 0.52}, "shares_at_the_fermi_level_percent": {"Pd 4d": 78, "Ni 3d": 13, "the rest": 9}, "states_at_the_fermi_level_per_eV_per_atom_of_its_element": {"Ni 3d": 0.6, "Pd 4d": 0.82}}, "structure": {"cell": {"a": 7.674, "b": 7.687, "c": 7.782}, "sites": [["Ni", "2a", 0, 0, 0], ["Ni", "4c", 0.2509, 0, 0.2506], ["Pd", "2a", 0, 0, 0.4959], ["Pd", "2b", 0.5, 0, 0.0039], ["Pd", "2b", 0.5, 0, 0.4985], ["Pd", "4c", 0.2442, 0, 0.7506], ["Pd", "4d", 0, 0.2372, 0.246], ["Pd", "4e", 0.5, 0.2449, 0.2509], ["Pd", "8f", 0.2454, 0.2448, 1.0004]], "relaxed_in": "r²SCAN", "starting_structure": "a calculated one from the Alexandria database"}, "ground_state": {"method": "r²SCAN", "program": "our DFT code", "energy_above_hull_meV_per_atom": 20, "magnetic_order": "ferromagnetic", "kind_of_order_is_decided_in_this_method": false}, "notes_on_the_results": {"notes": ["Within 1.5 eV of the Fermi level the density of states, per eV and atom and averaged over about 0.1 eV, is highest (2.05) at the lower end of that range. Within 1.5 eV of the Fermi level it is lowest (0.26) at +1.25 eV.", "The remaining notes are on the crystal's structure and ground state.", "A distortion to a lower symmetry shifts atoms by up to 0.03 Å, which is averaged out in the structure that is given."]}, "run_times": {"this_property": ["Our DFT code, r²SCAN single point with density of states, with its SCF unconverged (32 atoms, 140 k-points, 648-point k-mesh for the density of states, spin-polarised): 20 min on 16 vCPUs (AMD EPYC).", "Our DFT code, r²SCAN single point with density of states (32 atoms, 140 k-points, 648-point k-mesh for the density of states, spin-polarised): 25 min on 32 vCPUs (AMD EPYC).", "Together these used 19 vCPU-hours."]}}